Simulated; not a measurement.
{"formula": "NaGe3P3", "space_group": "Pmc2_1", "property": "relaxed structure and ground state", "method": {"name": "rev-vdW-DF2", "program": "VASP 6.6.1", "in_general": "The crystal is relaxed with density functional theory in VASP, a plane-wave PAW code, using rev-vdW-DF2, a nonlocal van der Waals functional, with spin. DFT starts from a learned potential's guess (PET-MAD or PET-OMat) where that lies near the starting structure, and from the starting structure too where the guess goes far. A few collinear magnetic orders are tried wherever a moment survives, and the relaxation keeps the starting symmetry unless such an order lowers it. All this is at 0 K, for perfectly ordered crystals, without zero-point energy, spin–orbit coupling or a Hubbard U. VASP gives the energies, forces and stresses, and our own optimiser moves the atoms and the cell, with the stress corrected for the finite cutoff."}, "values": {"volume_Å3_per_atom": 22.61, "density_g_per_cm3": 3.5, "formation_energy_eV_per_atom": -0.183, "band_gap_eV": 1.03, "least_direct_gap_eV": 1.4, "magnetic_order": "none"}, "structure": {"cell": {"a": 3.643, "b": 8.365, "c": 10.388}, "sites": [["Na", "2a", 0, 0.1315, 0], ["Ge", "2a", 0, 0.2053, 0.2818], ["Ge", "2a", 0, 0.4996, 0.8537], ["Ge", "2b", 0.5, 0.3127, 0.5882], ["P", "2a", 0, 0.2629, 0.7256], ["P", "2b", 0.5, 0.1254, 0.4208], ["P", "2b", 0.5, 0.4319, 0.9942]], "relaxed_in": "rev-vdW-DF2", "starting_structure": "a measured one from the Crystallography Open Database", "before_relaxation": {"space_group": "Pmc2_1", "cell": {"a": 3.628, "b": 8.407, "c": 10.332}, "sites": [["Na", "2a", 0, 0.13, 0], ["Ge", "2a", 0, 0.2058, 0.277], ["Ge", "2a", 0, 0.4969, 0.8549], ["Ge", "2b", 0.5, 0.3148, 0.588], ["P", "2a", 0, 0.2654, 0.7242], ["P", "2b", 0.5, 0.1288, 0.423], ["P", "2b", 0.5, 0.4323, 0.9948]]}}, "measured": ["Measured at 93 K: a = 3.628 Å, b = 8.407 Å and c = 10.332 Å (Feng et al., Dalton Transactions, 2011; COD 7017702). The relaxed volume is 0.5% larger. In the measured cell, the relaxed fractional coordinates put every atom within 0.05 Å of its measured place."], "notes_on_the_results": {"notes": ["Relaxed NaGe₃P₃: space group Pmc2_1, 14 atoms in the primitive cell, 22.61 Å³ per atom, 3.50 g/cm³", "Neighbours: Na has 5 P (2 at 2.94, 1 at 3.06 and 2 at 3.10 Å) and 1 Ge at 2.99 Å. Ge1 has 2 P at 2.42 Å, 1 Ge at 2.58 Å and 1 Na at 2.99 Å. Ge2 has 3 P (1 at 2.39 and 2 at 2.40 Å) and 1 Ge at 2.58 Å [GeP₃, with angles of 98 and 99°]. Ge3 has 4 P (1 at 2.34 and 3 at 2.35 Å) [GeP₄ tetrahedron, angles 102 to 114°]. P1 has 3 Ge (2 at 2.35 and 1 at 2.39 Å) and 1 Na at 3.06 Å. P2 and P3 have 3 Ge at 2.34 to 2.42 Å and 2 Na at 2.94 to 3.10 Å. The shortest Na–Na distance is 3.64 Å.", "Formation energy: −0.183 eV per atom, from bcc Na (space group Im-3m), Ge (space group Fd-3m) and black P (space group Cmce; measured enthalpies usually start from red P or else from white P, which lies higher).", "Magnetism: no moments survive from a start with parallel spins.", "Band gap (rev-vdW-DF2): 1.03 eV, indirect, from the zone-boundary point k = (0, 0.5, 0) to the zone-boundary point k = (0.5, 0, 0). The least direct gap is 1.40 eV, at a point near k = (0, 0, 0.41). Here k is in the reciprocal axes of the conventional cell."]}, "run_times": {"this_calculation": ["VASP, rev-vdW-DF2 single point, 2 runs (14 atoms): 32 s (16 k-points, spin-polarised, light settings) and 79 s (72 k-points) on 16 vCPUs (AMD EPYC).", "The learned potential PET-OMat, finite-difference Hessian to precondition DFT's relaxation (14 atoms): 8 s on 4 vCPUs (AMD EPYC).", "VASP, rev-vdW-DF2 relaxation (14 atoms, 16 k-points, 3 steps): 1.8 min on 16 vCPUs (AMD EPYC).", "VASP, rev-vdW-DF2 single point with band energies (14 atoms, 32 k-points, bands at 133 k-points): 4.6 min on 16 vCPUs (AMD EPYC).", "Together these used 2.2 vCPU-hours."]}}